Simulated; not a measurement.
{"formula": "Mo3NiB3", "space_group": "Cmcm", "property": "phonon-limited electrical resistivity", "method": {"name": "Harmonic phonons and their coupling to the electrons by linear response in r²SCAN, without spin–orbit coupling, and then the Boltzmann equation, whose result our own script scales to the converged plasma energy", "program": "dft", "known_error": "In our tests it gave 0.35 to 1.6 times the measured resistivities of 37 compounds, and typically 0.85 times."}, "notes": ["The mesh of phonons stands for a supercell 13 Å wide. The electrons' smearing of 0.4 eV, with which the phonons were calculated, can hide a weak charge-density wave. For the sums over the Fermi surface, the phonons and their coupling were interpolated onto a much denser mesh.", "The resistivity that is given without an axis is the inverse of the conductivity's mean over directions, the mean free path is a mean too, and the plasma energy a root mean square.", "In our tests on 20 superconductors, λ in r²SCAN was typically 1.5 times the value inferred from experiment."], "caution": "Some of these results are doubtful; see the notes after them.", "structure": {"cell": {"a": 3.177, "b": 8.41, "c": 10.73}, "sites": [["Mo", "4c", 0, 0.0006, 0.25], ["Mo", "8f", 0, 0.287, 0.1086], ["Ni", "4a", 0, 0, 0], ["B", "4c", 0, 0.7065, 0.25], ["B", "8f", 0, 0.4122, 0.6039]], "relaxed_in": "r²SCAN", "starting_structure": "a calculated one from the Materials Project"}, "values": {"resistivity_300K_microohm_cm": 24, "resistivity_by_axis_300K_microohm_cm": {"a": 29, "b": 21, "c": 22}, "resistivity_rise_300K_percent_per_K": 0.43, "resistivity_77K_microohm_cm": 1.8, "resistivity_of_8nm_wire_along_best_of_three_axes_300K_microohm_cm": 34, "current_weighted_mean_free_path_300K_nm": 6.8, "drude_lifetime_300K_fs": 14, "electronic_thermal_conductivity_by_wiedemann_franz_300K_W_per_m_K": 31, "plasma_energy_eV": 3.9, "plasma_energy_by_axis_eV": {"a": 3.6, "b": 4.1, "c": 3.9}, "root_mean_square_fermi_speed_1e6_m_per_s": 0.41, "states_of_both_spins_at_fermi_level_per_eV_per_atom": 0.36, "electron_phonon_coupling_lambda": 0.35, "transport_electron_phonon_coupling": 0.36, "phonon_energy_below_which_half_of_the_transport_coupling_lies_meV": 27, "phonon_energy_below_which_half_of_the_resistivity_at_77K_lies_meV": 24}, "ground_state": {"method": "r²SCAN", "program": "dft", "energy_above_hull_meV_per_atom": 0, "magnetic_order": "none"}, "notes_on_the_results": {"notes": ["In μΩ cm, the resistivity is 1207 times the transport coupling, λ_tr, over the square of the plasma energy in eV, times 0.84 for how fully 300 K excites the phonons, and times 0.97 for the rest: the current favours the states that scatter least, and the bands change within kT of the Fermi level. The rise with temperature and the value at 77 K are by Ziman's formula, which at 77 K lay 10 to 80% above the full Boltzmann equation in our tests.", "The wire is a square one along b, the best of three directions at right angles, whose walls scatter every electron diffusely. Wires in other directions may differ: in our two tests on cubic metals, they gave up to 7% more in NiAl, and about twice as much in ReO₃.", "The mean free path isn't scaled to the converged plasma energy, and its convergence with the mesh for the Fermi surface wasn't checked. With an eighth of the points on the mesh for the Fermi surface, the resistivity comes out within 1%, and the wire's differs by under 1%. The full mesh's density of states is within 3% of the converged one. The phonons' own mesh wasn't refined. At q = (0, 0, 0.5), q = (0, 1, 0.5) and q = (0.5, 0.5, 0) in the reciprocal axes of the cell that is given, where a distortion would double the primitive cell, the phonons are merely interpolated, so an instability there could be missed."]}, "run_times": {"this_property": ["r²SCAN single point, 2 runs (14 atoms): 11 s (80 k-points) and 14 s (648 k-points) on 4 vCPUs.", "r²SCAN relaxation (14 atoms, 288 k-points, 3 steps): 22 s on 4 vCPUs (Intel Xeon 6975P-C).", "r²SCAN DFPT electron–phonon coupling with its ground state, Boltzmann resistivity and Eliashberg equations (14 atoms, 324 k-points, 12-point q-mesh, 6,144-point fine k- and q-mesh): 9.1 h on 60 vCPUs (Intel Xeon).", "Together these used 547 vCPU-hours."]}}